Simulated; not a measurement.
{"formula": "Y2ZrCo2", "space_group": "Immm", "property": "relaxed structure and formation energy", "method": {"name": "r²SCAN", "program": "dft", "known_error": "On magnetic metals in our tests, it missed measured formation enthalpies by 0.08 eV per atom and volumes by 2% on average. Its competing phases and elements may have used any of our builds. Put on one zero, their energies agreed within 0.13 meV per atom in nine of ten, but about one magnetic run in fifty ended in another state."}, "notes": ["A learned potential took the relaxation's first steps, and DFT finished it. No distortion of lower symmetry was looked for, except any that an order of spins or orbitals brings, so the crystal may be unstable against one.", "The hull is built from a list of measured and predicted phases of these elements, in the same method. Most of those were relaxed by a learned potential and then loosely by DFT, which in a few left the potential's cell as it was.", "In our tests the cohesive energies of 22 transition metals missed by 0.4 eV per atom on average, and a compound carries its elements' errors in proportion.", "The states at the Fermi level are averaged over about 0.1 eV.", "The formation energy is relative to hcp Y (ferromagnetic in r²SCAN, unlike the real metal; the moments lower that metal by about 40 meV per Y atom), ω-Zr (lower in r²SCAN than its usual form) and ferromagnetic fcc Co (lower in r²SCAN than its usual form).", "Our list of phases has no other structure of this formula, so none was compared.", "r²SCAN puts the magnetic metals Cr, Fe and Co too low in energy beside many of their compounds, so one that has been made can seem unstable, most of all where that element is among its competing phases. In our tests, the formation energies of CoSb, Co₂P, Zr₂Co, HfCo₂, FeGe, FeSi and Cr₃Si lay about 0.1 to 0.2 eV per atom above measured ones, but those of Pt's alloys with Cr or Fe (CrPt₃, FePt, FePt₃ and Fe₃Pt) lay about as far below.", "r²SCAN can give a metal moments that are too large, or that the real one lacks, and can choose the wrong order."], "caution": "Some of these results are doubtful; see the notes after them.", "values": {"formation_energy_eV_per_atom": -0.073, "energy_above_hull_meV_per_atom": 101, "cohesive_energy_eV_per_atom": 4.75, "band_gap_eV": 0.0, "states_at_fermi_level_per_eV_per_atom": 0.84, "unenhanced_sommerfeld_coefficient_mJ_per_K2_per_mol_of_atoms": 1.97, "density_g_per_cm3": 6.21, "volume_Å3_per_atom": 20.7, "magnetic_order": "antiferromagnetic", "kind_of_order_is_decided_in_this_method": true, "net_moment_μB_per_formula_unit": 0.0, "dimensions_of_bonding": 3, "is_polar": false, "nearest_neighbours_Å": {"Co–Co": 2.28, "Zr–Co": 2.57, "Y–Co": 2.9}, "neighbours": {"Y": "6 Co (4 at 2.90 and 2 at 3.35 Å), 4 Zr (2 at 3.42 and 2 at 3.46 Å) and 7 Y (4 at 3.58, 2 at 3.76 and 1 at 3.79 Å)", "Zr": "4 Co at 2.57 Å and 8 Y (4 at 3.42 and 4 at 3.46 Å)", "Co": "1 Co at 2.28 Å, 2 Zr at 2.57 Å and 6 Y (4 at 2.90 and 2 at 3.35 Å)"}, "shortest_distances_of_other_pairs_Å": {"Zr–Zr": 3.76}, "lowest_mixture_of_other_formulas": [{"formula": "YCo", "space_group": "R-3m", "share_of_atoms": 0.4, "formation_energy_eV_per_atom": -0.116, "structure_is_from": "the Materials Project"}, {"formula": "ZrCo", "space_group": "Pm-3m", "share_of_atoms": 0.4, "formation_energy_eV_per_atom": -0.318, "structure_is_from": "the Materials Project"}, {"formula": "Y", "share_of_atoms": 0.2}], "energy_above_that_mixture_meV_per_atom": 101}, "structure": {"cell": {"a": 3.765, "b": 5.783, "c": 9.509}, "sites": [["Y", "4i", 0, 0, 0.3005], ["Zr", "2b", 0, 0.5, 0.5], ["Co", "4g", 0, 0.3031, 0]], "relaxed_in": "r²SCAN", "before_relaxation": {"source": "a calculated one from the Alexandria database", "space_group": "Immm", "cell": {"a": 3.819, "b": 5.785, "c": 9.329}, "sites": [["Y", "4i", 0, 0, 0.2995], ["Zr", "2b", 0, 0.5, 0.5], ["Co", "4g", 0, 0.2991, 0]]}}, "notes_on_the_results": {"notes": ["The relaxed crystal is itself among the listed phases, one from Alexandria.", "In its magnetic order, a distortion strains the crystal by up to 0.3% and shifts atoms by up to 0.02 Å, which is averaged out in the structure that is given."]}, "run_times": {"relaxation_and_ground_state": ["The learned potential PET-OMat, first guess at the structure, which DFT may not use (5 atoms): 14 s on 4 vCPUs (AMD EPYC).", "r²SCAN single point, 2 runs (5 atoms, spin-polarised): 6 s (96 k-points) and 21 s (960 k-points) on 4 vCPUs (Intel Xeon 6975P-C).", "r²SCAN relaxation (5 atoms, 432 k-points, spin-polarised, 6 steps): 36 s on 4 vCPUs (Intel Xeon 6975P-C).", "r²SCAN single point, 3 runs (5 atoms, light settings): from 8 s (540 k-points) to 20 s (576 k-points, spin-polarised) on 4 vCPUs (AMD EPYC), summing to 43 s.", "r²SCAN single point, 8 runs (10 atoms, spin-polarised): from 9 s (270 k-points, light settings) to 53 s (480 k-points) on 16 vCPUs (AMD EPYC), summing to 2.9 min.", "r²SCAN single point (5 atoms, 540 k-points, spin-polarised, light settings): 2.5 min on 4 vCPUs (AMD EPYC).", "r²SCAN single point, 2 runs (10 atoms, 288 k-points, spin-polarised, light settings): 33 to 42 s each on 16 vCPUs (AMD EPYC).", "r²SCAN relaxation (10 atoms, 240 k-points, spin-polarised, 5 steps): 31 s on 16 vCPUs (AMD EPYC).", "r²SCAN single point with band energies (10 atoms, 480 k-points, bands at 318 k-points, spin-polarised): 62 s on 16 vCPUs (AMD EPYC).", "Together these used 1.8 vCPU-hours."]}}